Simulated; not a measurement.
{"step": "Ti(NH3)Cl4* → Ti(HCl)(NH2)Cl3*", "face": "TiN(100)", "about": "Part of a network of reactions for the thermal atomic layer deposition of TiN on itself. The slab was cut from the crystal at rev-vdW-DF2's lattice (a = 4.230 Å), and is 6.4 Å thick, with its lowest 50% of atoms held and N and Ti outermost. In rev-vdW-DF2 it had the lowest surface energy of 6 endings with the film's own formula, of 6 low-index faces that aren't polar, each in its smallest cell. In rev-vdW-DF2's tests of this slab with Cl, CO and an adatom, a finer k-mesh than the energies' moved an energy of adsorption by up to 0.03 eV (1.4%), a wider cell (where the site was the same) by 0.010 eV (0.5%), and more held layers by 0.12 eV (6.2%), where the percentages are of those energies' mean size. Its low work function can bring the program's warning of density in the vacuum, but 7.5 Å more vacuum moved the energies of NH₃, NH₂ and Br by under 0.001 eV (0.1% of their binding). Vibrations are taken on a rigid slab, so by the reduced mass the stretch of a bond to one of its N, other than H's, can be a quarter or more too low.", "method": "Plane-wave PAW DFT in our DFT code. rev-vdW-DF2 made the structures and vibrations, from starts that learned potentials proposed, and r²SCAN+rVV10, optB88-vdW and RPBE are single points on those structures. optB88-vdW is close kin to rev-vdW-DF2, so their agreement shows little, and RPBE has no dispersion, so it binds large fragments too weakly. A star marks what is adsorbed. Each fragment is alone in its cell on a clean face, where a film that grows is crowded and rough. Energies are electronic, with no zero-point energy unless they say so. The slab is Ti48N48, with its lowest 48 atoms held, in a cell of 1.07 nm² by 25 Å, with a dipole correction. Its k-mesh is 2×2 shifted for structures and 3×3 for energies, which are extrapolated from a Gaussian smearing of 0.2 eV. Each energy had a search for lower electronic states. rev-vdW-DF2's also tested for a magnet, and the other methods have spin only where it found one. Wavenumbers are with the slab held still, so by the reduced mass the stretch of a bond to one of its atoms is too low, by up to about half where that atom is much the lighter. Reactants and products are each at their lowest found, and apart, from runs that aren't among those timed here. Atoms count as bonded within 1.22 times the sum of their covalent radii plus 0.1 Å, and hollows of different stacking aren't told apart.", "search": "The learned potential PET-MAD began 18 scans and 40 guesses with the bonds half made, and refined the lowest, which it also tried at 24 other places. Another learned potential climbed from 32 copies of the lowest tops. DFT tried 1 of the lowest paths, and a lower one may exist. Moves between sites and conformers are taken to be faster than the step. One calculator jumped between all these structures, which is the likely cause of any warning on its trajectory's energy.", "known_errors": ["Against 15 barriers of small molecules on Ru, Rh, Ir and NiAl, derived from measurements (three are those of functionals that match molecular beams, one of them RPBE), the mean absolute error was 0.41 eV (46% of the mean size) in rev-vdW-DF2, 0.50 (55%) in r²SCAN+rVV10, 0.35 (39%) in optB88-vdW and 0.16 (18%) in RPBE. On average rev-vdW-DF2 put the 7 from the gas 0.56 eV (77%) too low, the 5 splittings on the surface 0.29 eV (31%) too low and the 3 recombinations 0.28 eV (22%) too high. In rev-vdW-DF2, 29 differences between them of over 0.2 eV (0.87 on average) were 58% off, and 86% had the right sign. So rev-vdW-DF2 missed our pass mark (0.2 eV and 25%, with differences under 50% off and 85% right in sign). RPBE met it. Trends between faces are barely tested. No measured case had a halogen, a precursor or a large ligand, or was on Mo or a silicide.", "In all 26 whole reactions that were checked against tabulated enthalpies (of metal halides, carbonyls and RuO₄), all four methods put the way from the gaseous precursor to the film too far uphill, by a mean 1.6 to 1.9 eV a molecule (47% to 57% of the mean size). Their spread doesn't show this error, and how it's shared among the steps is unknown.", "A random 162 steps were searched again on PET-MAD alone, about three times as hard and from another seed. In rev-vdW-DF2 its top was over 0.1 eV lower (about 14% of a typical barrier) in 24, and that much higher in 11. Only 10 of the lower ones were converged saddles that lead to the products, and those were at most 0.5 eV lower.", "As a test of the program alone, VASP made r²SCAN+rVV10 single points on the same structures for 1099 steps of smaller fragments without spin. Its barriers differed from our DFT code's by a mean 0.004 eV (0.6% of their mean size), and by at most 0.03."], "outcome": "The top is a saddle that was converged on DFT's forces, with a negative curvature along its mode. DFT relaxations from its two sides gave the structures before and after it. Those could stop at 0.05 eV/Å, so either may be a shelf and no true minimum.", "top_above_the_reactants_eV": {"rev-vdW-DF2": 1.49, "r²SCAN+rVV10": 1.57, "optB88-vdW": 1.54, "RPBE": 1.51, "range": "0.08 eV, 5% of their mean size (0.08 eV without RPBE)"}, "reaction_energy_eV": {"rev-vdW-DF2": 1.38, "r²SCAN+rVV10": 1.46, "optB88-vdW": 1.4, "RPBE": 1.32, "range": "0.14 eV, 10% of their mean size (0.08 eV without RPBE)", "signs": "agree"}, "rates": {"about": "By transition-state theory, at kT/h over the highest in free energy of the top and the two sides, with no tunnelling, diffusion or count of equivalent paths. Where two fragments meet, a constant is per site, and is to be multiplied by both coverages. The adsorbate's atoms vibrate harmonically on a rigid slab, with imaginary modes and those under 50 cm⁻¹ raised to that, which understates the entropy of what is loosely bound.", "°C": [200, 300, 400], "forward": {"rev-vdW-DF2_zero_point_change_to_the_top_eV": -0.16, "rev-vdW-DF2_prefactor_over_the_top_at_300_°C_per_s": "1.0e+12", "log10_rate_constant_per_s": {"rev-vdW-DF2": [-2.2, 0.3, 2.0], "r²SCAN+rVV10": [-3.1, -0.4, 1.4], "optB88-vdW": [-2.7, -0.1, 1.7], "RPBE": [-2.4, 0.1, 1.9], "range": [0.9, 0.7, 0.6], "range_without_RPBE": [0.9, 0.7, 0.6]}}, "backward": {"rev-vdW-DF2_zero_point_change_to_the_top_eV": -0.01, "rev-vdW-DF2_prefactor_over_the_top_at_300_°C_per_s": "3.2e+11", "log10_rate_constant_per_s": {"rev-vdW-DF2": [10.5, 10.7, 10.7], "r²SCAN+rVV10": [10.5, 10.6, 10.7], "optB88-vdW": [10.2, 10.4, 10.5], "RPBE": [9.7, 10.0, 10.1], "range": [0.8, 0.7, 0.6], "range_without_RPBE": [0.3, 0.3, 0.2]}}}, "in_rev-vdW-DF2": {"apart": {"Ti(NH3)Cl4*": "Ti to 1 N and 4 Ti; Cl to 1 Ti (×4)", "Ti(HCl)(NH2)Cl3*": "Ti to 1 N and 4 Ti; Cl to 1 Ti (×3); N to 1 Ti"}, "along_the_path": {"before": {"eV_against_the_top_on_the_structures_mesh": -0.42, "parting_N6–H9_Å": 1.05, "forming_Cl2–H9_Å": 2.1, "bonded": "Ti to 1 N and 4 Ti; Cl to 1 Ti (×3); N to 1 Ti"}, "top": {"eV_against_the_top_on_the_structures_mesh": 0.0, "parting_N6–H9_Å": 1.56, "forming_Cl2–H9_Å": 1.42, "bonded": "Ti to 1 N and 4 Ti; Cl to 1 Ti (×3); N to 1 Ti"}, "after": {"eV_against_the_top_on_the_structures_mesh": -0.02, "parting_N6–H9_Å": 2.0, "forming_Cl2–H9_Å": 1.32, "bonded": "Ti to 1 N and 4 Ti; Cl to 1 Ti (×3); N to 1 Ti"}}, "at_the_top": {"bonds_to_the_slab_Å": {"Ti1–N(s)": [1.99], "Ti1–Ti(s)": [2.99, 3.02, 3.02, 3.02], "Cl3–Ti(s)": [2.5], "Cl4–Ti(s)": [2.47], "Cl5–Ti(s)": [2.47], "N6–Ti(s)": [2.27]}, "own_bonds_Å": {"Ti1–Cl2": 2.77, "Ti1–Cl3": 2.39, "Ti1–Cl4": 2.39, "Ti1–Cl5": 2.39, "Ti1–N6": 2.15, "N6–H7": 1.02, "N6–H8": 1.03, "Cl2–H9": 1.42}, "bader_charge_e": -0.83, "bader_charges_e": {"Ti1": 1.74, "Cl2": -0.46, "Cl3": -0.65, "Cl4": -0.65, "Cl5": -0.65, "N6": -1.23, "H7": 0.36, "H8": 0.36, "H9": 0.35}, "work_function_eV": {"clean": 3.17, "with_it": 4.49}, "d_band_centre_of_the_bonded_atoms_when_clean_eV": 0.79, "largest_move_of_a_slab_atom_Å": 0.19, "wavenumbers_cm-1": "218i 69 71 83 102 117 148 157 179 194 205 215 219 247 284 329 350 443 509 596 681 789 1011 1463 1523 3342 3435", "structure_Å": "Ti1 0.00 0.00 2.08; Cl2 0.58 0.12 4.78; Cl3 -2.31 -0.46 2.48; Cl4 0.54 -2.30 2.45; Cl5 -0.39 2.33 2.45; N6 2.10 0.42 2.27; H7 2.49 1.35 2.47; H8 2.82 -0.29 2.47; H9 1.49 0.30 3.70; Ti(s) -2.14 -0.43 -0.01; Ti(s) 0.42 -2.14 -0.02; Ti(s) -0.44 2.13 -0.02; Ti(s) 2.11 0.42 0.00; N(s) -0.02 0.00 0.09"}}, "run_times": ["a search for a fragment's poses with the learned potential PET-MAD (105 atoms): 440 s on 16 vCPUs (Intel Xeon).", "a search for a step's saddles with the learned potential PET-MAD (105 atoms): 1,929 s on 16 vCPUs (AMD EPYC).", "rev-vdW-DF2 search for a saddle and its ends in our DFT code, with the learned potential PET-MAD choosing the steps (105 atoms): 386 s on 16 vCPUs (Intel Xeon).", "rev-vdW-DF2 relaxation of a slab in our DFT code (96 atoms): 72 s on 16 vCPUs (Intel Xeon).", "rev-vdW-DF2 single point on a slab in our DFT code, with a search for lower electronic states, 3 runs (96 to 105 atoms): 53 to 339 s each on 16 vCPUs (AMD EPYC, Intel Xeon).", "r²SCAN+rVV10 single point on a slab in our DFT code, with a search for lower electronic states, 2 runs (96 to 105 atoms): 141 to 484 s each on 16 vCPUs (AMD EPYC, Intel Xeon).", "optB88-vdW single point on a slab in our DFT code, with a search for lower electronic states, 2 runs (96 to 105 atoms): 53 to 196 s each on 16 vCPUs (AMD EPYC, Intel Xeon).", "RPBE single point on a slab in our DFT code, with a search for lower electronic states, 2 runs (96 to 105 atoms): 100 to 125 s each on 16 vCPUs (Intel Xeon).", "searches for saddles and their ends with a learned potential, and not DFT (105 atoms): 22 s on one shared H100.", "rev-vdW-DF2 force constants of an adsorbate by finite differences in our DFT code, 2 runs (105 atoms): 415 to 460 s each on 16 vCPUs (AMD EPYC, Intel Xeon)."]}